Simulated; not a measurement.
{"series": "O₂ molecules in amorphous In₂O₃", "what_changes": "the site", "about": "These values are gathered from the members' own records, and the series may have further members that aren't given here. A pair of members is compared in the methods that have both. The methods disagree on it if two put it in opposite orders, each by more than any stated margin, and it's otherwise too close to tell if one is within that margin. Signs are counted likewise. A percentage is null where the mean size is within the margin. Agreement between methods doesn't show that they're right.", "quantities": [{"quantity": "the level (0/−2) from the conduction edge, in eV", "methods_and_checks": ["Plane-wave PAW DFT in our DFT code, in periodic amorphous cells of about 72 metal atoms that a learned potential quenched and r²SCAN relaxed. r²SCAN found the structures, and the hybrids are single points there. DD-PBE0 has 1/ε∞ of exact exchange, and HISS is a double range-separated hybrid. Each site is an O that was chosen beside its cell's widest void. \"HSE06, relaxed\" is no single point, but has each structure converged again in HSE06. At each charge DFT relaxed starting structures about the site. Where a first round of those gave a form of the wanted sort, with an even number of electrons, a learned potential proposed more. The lowest form of that sort was taken, which needn't be the lowest in the cell. Where hops were searched, it then settled, step by step, into any lower minimum that it reaches with its charge kept, either over less than 0.2 eV or, if that minimum is no hop away, by a way no higher than its lowest hop. The film wasn't annealed about it. The two added O stay bonded: as a molecule at 0, a superoxide at −1 and a peroxide at −2. Unlike other even forms, the molecule was relaxed with spin, as a triplet, and has to keep at least 1.4 of its spin of 2 on its own atoms. Two separate added O may lie lower, and so may the charge −4, as two oxide ions. The first starts lay within about 3.5 Å of the chosen O, and were followed wherever they relaxed to. No dispersion correction was added, which would lower a molecule's energy in the film. Its turning and rattling are treated as harmonic vibrations, which is crude in a wide void. A formation energy has the Fermi level at the same method's conduction edge, counts O from ½O₂ at rest, and has Kumagai and Oba's correction for a charge's images. A level (q/q′) is the Fermi level at which those charges' lowest forms tie. Unless they say otherwise, levels are counted from the same method's conduction edge in the perfect cell, with its atoms at rest, so a positive one is in the band. The valence edge is that cell's highest filled level, and a level under it means that the holes would rather be in the band. Two charges' forms may lie at different places, and what is calculated from both then includes the energy of that move. A site that has no such form, as one that traps nothing, has no value. At 30 sites of ten such defects in three compositions, r²SCAN's search was repeated with up to twice the starts and other random shakes. Of their 55 forms, 51 kept their energy within 0.05 eV. The other four differed by 0.3 to 0.5 eV (20 to 35% of r²SCAN's mean gap), two each way, so a search can miss a lower form. In cells four times as large, relaxed again in r²SCAN at the lower cutoff and with no new search, 55 formation energies moved by 0.13 eV, and 39 levels by 0.12 (root mean squares; both about 9% of that gap). Those of charged added O, of two holes and of two trapped electrons moved by up to 0.5. At the same structures, 16 r²SCAN levels differed in VASP by 0.04 eV, and 47 formation energies by 0.08 (root mean squares; 3 and 6% of that gap). From each method's conduction edge, 27 two-electron levels of added O, and of N, F or Cl in an O's place, lay on average 0.60 eV higher in r²SCAN than in the RPA with G₀W₀'s edge, and 0.42 higher in HSE06 (20 and 14% of G₀W₀'s gap). DD-PBE0's and HISS's differed from the RPA's by 2 and 4% of it (root mean squares). No energy or level of this defect in an amorphous film was compared with a measurement, so those and their trends with composition are unchecked. We found no sound measured energy of a peroxide of In, Ga or Zn. In crystals, the enthalpies of making Li₂O₂, SrO₂ and BaO₂ from their metals' oxides and O₂ were compared with measured ones, at 298 K and with r²SCAN's harmonic modes. HSE06's were too high by 0.29 eV for each added O (a root mean square; 49% of their size), which misses our bar of 0.2 eV, DD-PBE0's by 49%, HISS's by 41% and r²SCAN's by 27%. HSE06's changes between metals were off by 17% of the measured changes, within our bar of 50%. HSE06's gap of amorphous InGaZnO₄ is 21% under measured ones, and DD-PBE0's and HISS's are 8 to 9% over."], "members": [{"member": "cell 1, site 159", "note": "One of its forms is shallow in r²SCAN.", "r²SCAN": 0.02, "HSE06": -0.13, "DD-PBE0": -0.41, "HISS": -0.64, "HSE06, relaxed": -0.16}, {"member": "cell 2, site 115", "note": "Its charges' forms lie 5.8 Å apart.", "r²SCAN": -0.08, "HSE06": -0.26, "DD-PBE0": -0.54, "HISS": -0.75, "HSE06, relaxed": -0.31}, {"member": "cell 3, site 151", "note": "Its charges' forms lie 2.7 Å apart.", "r²SCAN": -0.23, "HSE06": -0.2, "DD-PBE0": -0.49, "HISS": -0.52, "HSE06, relaxed": -0.24}, {"member": "cell 4, site 80", "note": "One of its forms is shallow in r²SCAN.", "r²SCAN": -0.52, "HSE06": -0.6, "DD-PBE0": -0.88, "HISS": -1.04, "HSE06, relaxed": -0.63}, {"member": "cell 5, site 140", "r²SCAN": -0.33, "HSE06": -0.51, "DD-PBE0": -0.79, "HISS": -1.04, "HSE06, relaxed": -0.54}, {"member": "cell 6, site 127", "note": "Its charges' forms lie 5.5 Å apart. One of its forms is shallow in r²SCAN.", "r²SCAN": 0.25, "HSE06": 0.18, "DD-PBE0": -0.1, "HISS": -0.24, "HSE06, relaxed": 0.15}, {"member": "cell 7, site 117", "note": "One of its forms is shallow in r²SCAN.", "r²SCAN": 0.13, "HSE06": -0.03, "DD-PBE0": -0.31, "HISS": -0.53}], "agreement": {"margin": 0.05, "all methods": {"on_each_member's_sign": {"agree": 4, "disagree": 2, "too_close_to_tell": 1}, "on_each_pair's_order": {"agree": 17, "disagree": 2, "too_close_to_tell": 2}}, "HSE06 against r²SCAN": {"on_each_member's_sign": {"agree": 5, "disagree": 0, "too_close_to_tell": 2}, "on_each_pair's_order": {"agree": 20, "disagree": 1}, "mean_difference": -0.113, "mean_absolute_difference_as_percent_of_the_mean_size": 54.5, "mean_absolute_difference_in_changes_between_members_as_percent_of_their_mean_size": 26.7}, "DD-PBE0 against r²SCAN": {"on_each_member's_sign": {"agree": 4, "disagree": 2, "too_close_to_tell": 1}, "on_each_pair's_order": {"agree": 20, "disagree": 0, "too_close_to_tell": 1}, "mean_difference": -0.394, "mean_absolute_difference_as_percent_of_the_mean_size": 176.9, "mean_absolute_difference_in_changes_between_members_as_percent_of_their_mean_size": 25.9}, "HISS against r²SCAN": {"on_each_member's_sign": {"agree": 4, "disagree": 2, "too_close_to_tell": 1}, "on_each_pair's_order": {"agree": 17, "disagree": 2, "too_close_to_tell": 2}, "mean_difference": -0.571, "mean_absolute_difference_as_percent_of_the_mean_size": 256.4, "mean_absolute_difference_in_changes_between_members_as_percent_of_their_mean_size": 50.6}, "HSE06, relaxed against r²SCAN": {"on_each_member's_sign": {"agree": 5, "disagree": 0, "too_close_to_tell": 1}, "on_each_pair's_order": {"agree": 14, "disagree": 1}, "mean_difference": -0.14, "mean_absolute_difference_as_percent_of_the_mean_size": 58.7, "mean_absolute_difference_in_changes_between_members_as_percent_of_their_mean_size": 29.7}}}, {"quantity": "the level (0/−1) from the conduction edge, in eV", "methods_and_checks": ["Plane-wave PAW DFT in our DFT code, in periodic amorphous cells of about 72 metal atoms that a learned potential quenched and r²SCAN relaxed. r²SCAN found the structures, and the hybrids are single points there. DD-PBE0 has 1/ε∞ of exact exchange, and HISS is a double range-separated hybrid. Each site is an O that was chosen beside its cell's widest void. \"HSE06, relaxed\" is no single point, but has each structure converged again in HSE06. At each charge DFT relaxed starting structures about the site. Where a first round of those gave a form of the wanted sort, with an even number of electrons, a learned potential proposed more. The lowest form of that sort was taken, which needn't be the lowest in the cell. Where hops were searched, it then settled, step by step, into any lower minimum that it reaches with its charge kept, either over less than 0.2 eV or, if that minimum is no hop away, by a way no higher than its lowest hop. The film wasn't annealed about it. The two added O stay bonded: as a molecule at 0, a superoxide at −1 and a peroxide at −2. Unlike other even forms, the molecule was relaxed with spin, as a triplet, and has to keep at least 1.4 of its spin of 2 on its own atoms. Two separate added O may lie lower, and so may the charge −4, as two oxide ions. The first starts lay within about 3.5 Å of the chosen O, and were followed wherever they relaxed to. No dispersion correction was added, which would lower a molecule's energy in the film. Its turning and rattling are treated as harmonic vibrations, which is crude in a wide void. A formation energy has the Fermi level at the same method's conduction edge, counts O from ½O₂ at rest, and has Kumagai and Oba's correction for a charge's images. A level (q/q′) is the Fermi level at which those charges' lowest forms tie. Unless they say otherwise, levels are counted from the same method's conduction edge in the perfect cell, with its atoms at rest, so a positive one is in the band. The valence edge is that cell's highest filled level, and a level under it means that the holes would rather be in the band. Two charges' forms may lie at different places, and what is calculated from both then includes the energy of that move. A site that has no such form, as one that traps nothing, has no value. At 30 sites of ten such defects in three compositions, r²SCAN's search was repeated with up to twice the starts and other random shakes. Of their 55 forms, 51 kept their energy within 0.05 eV. The other four differed by 0.3 to 0.5 eV (20 to 35% of r²SCAN's mean gap), two each way, so a search can miss a lower form. In cells four times as large, relaxed again in r²SCAN at the lower cutoff and with no new search, 55 formation energies moved by 0.13 eV, and 39 levels by 0.12 (root mean squares; both about 9% of that gap). Those of charged added O, of two holes and of two trapped electrons moved by up to 0.5. At the same structures, 16 r²SCAN levels differed in VASP by 0.04 eV, and 47 formation energies by 0.08 (root mean squares; 3 and 6% of that gap). From each method's conduction edge, 27 two-electron levels of added O, and of N, F or Cl in an O's place, lay on average 0.60 eV higher in r²SCAN than in the RPA with G₀W₀'s edge, and 0.42 higher in HSE06 (20 and 14% of G₀W₀'s gap). DD-PBE0's and HISS's differed from the RPA's by 2 and 4% of it (root mean squares). No energy or level of this defect in an amorphous film was compared with a measurement, so those and their trends with composition are unchecked. We found no sound measured energy of a peroxide of In, Ga or Zn. In crystals, the enthalpies of making Li₂O₂, SrO₂ and BaO₂ from their metals' oxides and O₂ were compared with measured ones, at 298 K and with r²SCAN's harmonic modes. HSE06's were too high by 0.29 eV for each added O (a root mean square; 49% of their size), which misses our bar of 0.2 eV, DD-PBE0's by 49%, HISS's by 41% and r²SCAN's by 27%. HSE06's changes between metals were off by 17% of the measured changes, within our bar of 50%. HSE06's gap of amorphous InGaZnO₄ is 21% under measured ones, and DD-PBE0's and HISS's are 8 to 9% over."], "members": [{"member": "cell 1, site 159", "r²SCAN": -0.22, "HSE06": -0.38, "DD-PBE0": -0.66, "HISS": -0.94, "HSE06, relaxed": -0.4}, {"member": "cell 2, site 115", "note": "One of its forms is shallow in r²SCAN.", "r²SCAN": 0.1, "HSE06": 0.0, "DD-PBE0": -0.28, "HISS": -0.42, "HSE06, relaxed": -0.08}, {"member": "cell 3, site 151", "r²SCAN": -0.28, "HSE06": -0.43, "DD-PBE0": -0.71, "HISS": -0.92, "HSE06, relaxed": -0.44}, {"member": "cell 4, site 80", "r²SCAN": -1.05, "HSE06": -1.06, "DD-PBE0": -1.35, "HISS": -1.46, "HSE06, relaxed": -1.08}, {"member": "cell 5, site 140", "r²SCAN": -0.48, "HSE06": -0.73, "DD-PBE0": -1.01, "HISS": -1.33, "HSE06, relaxed": -0.74}, {"member": "cell 6, site 127", "note": "Its charges' forms lie 5.2 Å apart.", "r²SCAN": 0.52, "HSE06": 0.44, "DD-PBE0": 0.15, "HISS": -0.08, "HSE06, relaxed": 0.4}, {"member": "cell 7, site 117", "note": "One of its forms is shallow in r²SCAN.", "r²SCAN": -0.12, "HSE06": -0.34, "DD-PBE0": -0.62, "HISS": -0.89, "HSE06, relaxed": -0.36}], "agreement": {"margin": 0.05, "all methods": {"on_each_member's_sign": {"agree": 5, "disagree": 2}, "on_each_pair's_order": {"agree": 18, "disagree": 0, "too_close_to_tell": 3}}, "HSE06 against r²SCAN": {"on_each_member's_sign": {"agree": 6, "disagree": 0, "too_close_to_tell": 1}, "on_each_pair's_order": {"agree": 19, "disagree": 0, "too_close_to_tell": 2}, "mean_difference": -0.139, "mean_absolute_difference_as_percent_of_the_mean_size": 35.0, "mean_absolute_difference_in_changes_between_members_as_percent_of_their_mean_size": 17.6}, "DD-PBE0 against r²SCAN": {"on_each_member's_sign": {"agree": 6, "disagree": 1}, "on_each_pair's_order": {"agree": 19, "disagree": 0, "too_close_to_tell": 2}, "mean_difference": -0.421, "mean_absolute_difference_as_percent_of_the_mean_size": 106.5, "mean_absolute_difference_in_changes_between_members_as_percent_of_their_mean_size": 16.7}, "HISS against r²SCAN": {"on_each_member's_sign": {"agree": 5, "disagree": 2}, "on_each_pair's_order": {"agree": 18, "disagree": 0, "too_close_to_tell": 3}, "mean_difference": -0.644, "mean_absolute_difference_as_percent_of_the_mean_size": 162.8, "mean_absolute_difference_in_changes_between_members_as_percent_of_their_mean_size": 32.2}, "HSE06, relaxed against r²SCAN": {"on_each_member's_sign": {"agree": 6, "disagree": 1}, "on_each_pair's_order": {"agree": 19, "disagree": 0, "too_close_to_tell": 2}, "mean_difference": -0.167, "mean_absolute_difference_as_percent_of_the_mean_size": 42.2, "mean_absolute_difference_in_changes_between_members_as_percent_of_their_mean_size": 15.8}}}, {"quantity": "the level (−1/−2) from the conduction edge, in eV", "methods_and_checks": ["Plane-wave PAW DFT in our DFT code, in periodic amorphous cells of about 72 metal atoms that a learned potential quenched and r²SCAN relaxed. r²SCAN found the structures, and the hybrids are single points there. DD-PBE0 has 1/ε∞ of exact exchange, and HISS is a double range-separated hybrid. Each site is an O that was chosen beside its cell's widest void. \"HSE06, relaxed\" is no single point, but has each structure converged again in HSE06. At each charge DFT relaxed starting structures about the site. Where a first round of those gave a form of the wanted sort, with an even number of electrons, a learned potential proposed more. The lowest form of that sort was taken, which needn't be the lowest in the cell. Where hops were searched, it then settled, step by step, into any lower minimum that it reaches with its charge kept, either over less than 0.2 eV or, if that minimum is no hop away, by a way no higher than its lowest hop. The film wasn't annealed about it. The two added O stay bonded: as a molecule at 0, a superoxide at −1 and a peroxide at −2. Unlike other even forms, the molecule was relaxed with spin, as a triplet, and has to keep at least 1.4 of its spin of 2 on its own atoms. Two separate added O may lie lower, and so may the charge −4, as two oxide ions. The first starts lay within about 3.5 Å of the chosen O, and were followed wherever they relaxed to. No dispersion correction was added, which would lower a molecule's energy in the film. Its turning and rattling are treated as harmonic vibrations, which is crude in a wide void. A formation energy has the Fermi level at the same method's conduction edge, counts O from ½O₂ at rest, and has Kumagai and Oba's correction for a charge's images. A level (q/q′) is the Fermi level at which those charges' lowest forms tie. Unless they say otherwise, levels are counted from the same method's conduction edge in the perfect cell, with its atoms at rest, so a positive one is in the band. The valence edge is that cell's highest filled level, and a level under it means that the holes would rather be in the band. Two charges' forms may lie at different places, and what is calculated from both then includes the energy of that move. A site that has no such form, as one that traps nothing, has no value. At 30 sites of ten such defects in three compositions, r²SCAN's search was repeated with up to twice the starts and other random shakes. Of their 55 forms, 51 kept their energy within 0.05 eV. The other four differed by 0.3 to 0.5 eV (20 to 35% of r²SCAN's mean gap), two each way, so a search can miss a lower form. In cells four times as large, relaxed again in r²SCAN at the lower cutoff and with no new search, 55 formation energies moved by 0.13 eV, and 39 levels by 0.12 (root mean squares; both about 9% of that gap). Those of charged added O, of two holes and of two trapped electrons moved by up to 0.5. At the same structures, 16 r²SCAN levels differed in VASP by 0.04 eV, and 47 formation energies by 0.08 (root mean squares; 3 and 6% of that gap). From each method's conduction edge, 27 two-electron levels of added O, and of N, F or Cl in an O's place, lay on average 0.60 eV higher in r²SCAN than in the RPA with G₀W₀'s edge, and 0.42 higher in HSE06 (20 and 14% of G₀W₀'s gap). DD-PBE0's and HISS's differed from the RPA's by 2 and 4% of it (root mean squares). No energy or level of this defect in an amorphous film was compared with a measurement, so those and their trends with composition are unchecked. We found no sound measured energy of a peroxide of In, Ga or Zn. In crystals, the enthalpies of making Li₂O₂, SrO₂ and BaO₂ from their metals' oxides and O₂ were compared with measured ones, at 298 K and with r²SCAN's harmonic modes. HSE06's were too high by 0.29 eV for each added O (a root mean square; 49% of their size), which misses our bar of 0.2 eV, DD-PBE0's by 49%, HISS's by 41% and r²SCAN's by 27%. HSE06's changes between metals were off by 17% of the measured changes, within our bar of 50%. HSE06's gap of amorphous InGaZnO₄ is 21% under measured ones, and DD-PBE0's and HISS's are 8 to 9% over."], "members": [{"member": "cell 1, site 159", "note": "One of its forms is shallow in r²SCAN.", "r²SCAN": 0.25, "HSE06": 0.12, "DD-PBE0": -0.15, "HISS": -0.33, "HSE06, relaxed": 0.09}, {"member": "cell 2, site 115", "note": "Its charges' forms lie 6.4 Å apart. One of its forms is shallow in r²SCAN.", "r²SCAN": -0.26, "HSE06": -0.53, "DD-PBE0": -0.8, "HISS": -1.09, "HSE06, relaxed": -0.54}, {"member": "cell 3, site 151", "note": "Its charges' forms lie 2.6 Å apart.", "r²SCAN": -0.18, "HSE06": 0.03, "DD-PBE0": -0.26, "HISS": -0.12, "HSE06, relaxed": -0.03}, {"member": "cell 4, site 80", "note": "One of its forms is shallow in r²SCAN.", "r²SCAN": 0.01, "HSE06": -0.15, "DD-PBE0": -0.42, "HISS": -0.62, "HSE06, relaxed": -0.18}, {"member": "cell 5, site 140", "r²SCAN": -0.18, "HSE06": -0.29, "DD-PBE0": -0.57, "HISS": -0.75, "HSE06, relaxed": -0.34}, {"member": "cell 6, site 127", "note": "One of its forms is shallow in r²SCAN.", "r²SCAN": -0.01, "HSE06": -0.07, "DD-PBE0": -0.35, "HISS": -0.41, "HSE06, relaxed": -0.1}, {"member": "cell 7, site 117", "note": "One of its forms is shallow in r²SCAN.", "r²SCAN": 0.37, "HSE06": 0.27, "DD-PBE0": 0.0, "HISS": -0.18}], "agreement": {"margin": 0.05, "all methods": {"on_each_member's_sign": {"agree": 2, "disagree": 2, "too_close_to_tell": 3}, "on_each_pair's_order": {"agree": 15, "disagree": 4, "too_close_to_tell": 2}}, "HSE06 against r²SCAN": {"on_each_member's_sign": {"agree": 4, "disagree": 0, "too_close_to_tell": 3}, "on_each_pair's_order": {"agree": 17, "disagree": 2, "too_close_to_tell": 2}, "mean_difference": -0.0886, "mean_absolute_difference_as_percent_of_the_mean_size": 82.5, "mean_absolute_difference_in_changes_between_members_as_percent_of_their_mean_size": 56.8}, "DD-PBE0 against r²SCAN": {"on_each_member's_sign": {"agree": 3, "disagree": 1, "too_close_to_tell": 3}, "on_each_pair's_order": {"agree": 17, "disagree": 2, "too_close_to_tell": 2}, "mean_difference": -0.364, "mean_absolute_difference_as_percent_of_the_mean_size": 202.4, "mean_absolute_difference_in_changes_between_members_as_percent_of_their_mean_size": 54.1}, "HISS against r²SCAN": {"on_each_member's_sign": {"agree": 3, "disagree": 2, "too_close_to_tell": 2}, "on_each_pair's_order": {"agree": 15, "disagree": 4, "too_close_to_tell": 2}, "mean_difference": -0.5, "mean_absolute_difference_as_percent_of_the_mean_size": 287.3, "mean_absolute_difference_in_changes_between_members_as_percent_of_their_mean_size": 107.5}, "HSE06, relaxed against r²SCAN": {"on_each_member's_sign": {"agree": 3, "disagree": 0, "too_close_to_tell": 3}, "on_each_pair's_order": {"agree": 11, "disagree": 2, "too_close_to_tell": 2}, "mean_difference": -0.122, "mean_absolute_difference_as_percent_of_the_mean_size": 115.7, "mean_absolute_difference_in_changes_between_members_as_percent_of_their_mean_size": 74.5}}}, {"quantity": "the correlation energy U, which is the second electron's level less the first's, in eV", "methods_and_checks": ["Plane-wave PAW DFT in our DFT code, in periodic amorphous cells of about 72 metal atoms that a learned potential quenched and r²SCAN relaxed. r²SCAN found the structures, and the hybrids are single points there. DD-PBE0 has 1/ε∞ of exact exchange, and HISS is a double range-separated hybrid. Each site is an O that was chosen beside its cell's widest void. \"HSE06, relaxed\" is no single point, but has each structure converged again in HSE06. At each charge DFT relaxed starting structures about the site. Where a first round of those gave a form of the wanted sort, with an even number of electrons, a learned potential proposed more. The lowest form of that sort was taken, which needn't be the lowest in the cell. Where hops were searched, it then settled, step by step, into any lower minimum that it reaches with its charge kept, either over less than 0.2 eV or, if that minimum is no hop away, by a way no higher than its lowest hop. The film wasn't annealed about it. The two added O stay bonded: as a molecule at 0, a superoxide at −1 and a peroxide at −2. Unlike other even forms, the molecule was relaxed with spin, as a triplet, and has to keep at least 1.4 of its spin of 2 on its own atoms. Two separate added O may lie lower, and so may the charge −4, as two oxide ions. The first starts lay within about 3.5 Å of the chosen O, and were followed wherever they relaxed to. No dispersion correction was added, which would lower a molecule's energy in the film. Its turning and rattling are treated as harmonic vibrations, which is crude in a wide void. A formation energy has the Fermi level at the same method's conduction edge, counts O from ½O₂ at rest, and has Kumagai and Oba's correction for a charge's images. A level (q/q′) is the Fermi level at which those charges' lowest forms tie. Unless they say otherwise, levels are counted from the same method's conduction edge in the perfect cell, with its atoms at rest, so a positive one is in the band. The valence edge is that cell's highest filled level, and a level under it means that the holes would rather be in the band. Two charges' forms may lie at different places, and what is calculated from both then includes the energy of that move. A site that has no such form, as one that traps nothing, has no value. At 30 sites of ten such defects in three compositions, r²SCAN's search was repeated with up to twice the starts and other random shakes. Of their 55 forms, 51 kept their energy within 0.05 eV. The other four differed by 0.3 to 0.5 eV (20 to 35% of r²SCAN's mean gap), two each way, so a search can miss a lower form. In cells four times as large, relaxed again in r²SCAN at the lower cutoff and with no new search, 55 formation energies moved by 0.13 eV, and 39 levels by 0.12 (root mean squares; both about 9% of that gap). Those of charged added O, of two holes and of two trapped electrons moved by up to 0.5. At the same structures, 16 r²SCAN levels differed in VASP by 0.04 eV, and 47 formation energies by 0.08 (root mean squares; 3 and 6% of that gap). From each method's conduction edge, 27 two-electron levels of added O, and of N, F or Cl in an O's place, lay on average 0.60 eV higher in r²SCAN than in the RPA with G₀W₀'s edge, and 0.42 higher in HSE06 (20 and 14% of G₀W₀'s gap). DD-PBE0's and HISS's differed from the RPA's by 2 and 4% of it (root mean squares). No energy or level of this defect in an amorphous film was compared with a measurement, so those and their trends with composition are unchecked. We found no sound measured energy of a peroxide of In, Ga or Zn. In crystals, the enthalpies of making Li₂O₂, SrO₂ and BaO₂ from their metals' oxides and O₂ were compared with measured ones, at 298 K and with r²SCAN's harmonic modes. HSE06's were too high by 0.29 eV for each added O (a root mean square; 49% of their size), which misses our bar of 0.2 eV, DD-PBE0's by 49%, HISS's by 41% and r²SCAN's by 27%. HSE06's changes between metals were off by 17% of the measured changes, within our bar of 50%. HSE06's gap of amorphous InGaZnO₄ is 21% under measured ones, and DD-PBE0's and HISS's are 8 to 9% over."], "members": [{"member": "cell 1, site 159", "note": "One of its forms is shallow in r²SCAN.", "r²SCAN": 0.47, "HSE06": 0.51, "DD-PBE0": 0.51, "HISS": 0.61, "HSE06, relaxed": 0.49}, {"member": "cell 2, site 115", "note": "Its charges' forms lie up to 6.4 Å apart. One of its forms is shallow in r²SCAN.", "r²SCAN": -0.36, "HSE06": -0.53, "DD-PBE0": -0.51, "HISS": -0.67, "HSE06, relaxed": -0.46}, {"member": "cell 3, site 151", "note": "Its charges' forms lie up to 2.7 Å apart.", "r²SCAN": 0.1, "HSE06": 0.46, "DD-PBE0": 0.45, "HISS": 0.8, "HSE06, relaxed": 0.41}, {"member": "cell 4, site 80", "note": "One of its forms is shallow in r²SCAN.", "r²SCAN": 1.06, "HSE06": 0.92, "DD-PBE0": 0.93, "HISS": 0.84, "HSE06, relaxed": 0.9}, {"member": "cell 5, site 140", "r²SCAN": 0.3, "HSE06": 0.44, "DD-PBE0": 0.44, "HISS": 0.58, "HSE06, relaxed": 0.41}, {"member": "cell 6, site 127", "note": "Its charges' forms lie up to 5.5 Å apart. One of its forms is shallow in r²SCAN.", "r²SCAN": -0.53, "HSE06": -0.51, "DD-PBE0": -0.5, "HISS": -0.33, "HSE06, relaxed": -0.5}, {"member": "cell 7, site 117", "note": "One of its forms is shallow in r²SCAN.", "r²SCAN": 0.49, "HSE06": 0.61, "DD-PBE0": 0.62, "HISS": 0.71}], "agreement": {"margin": 0.05, "all methods": {"on_each_member's_sign": {"agree": 7, "disagree": 0}, "on_each_pair's_order": {"agree": 14, "disagree": 4, "too_close_to_tell": 3}}, "HSE06 against r²SCAN": {"on_each_member's_sign": {"agree": 7, "disagree": 0}, "on_each_pair's_order": {"agree": 17, "disagree": 0, "too_close_to_tell": 4}, "mean_difference": 0.0529, "mean_absolute_difference_as_percent_of_the_mean_size": 29.9, "mean_absolute_difference_in_changes_between_members_as_percent_of_their_mean_size": 32.9}, "DD-PBE0 against r²SCAN": {"on_each_member's_sign": {"agree": 7, "disagree": 0}, "on_each_pair's_order": {"agree": 18, "disagree": 0, "too_close_to_tell": 3}, "mean_difference": 0.0586, "mean_absolute_difference_as_percent_of_the_mean_size": 29.3, "mean_absolute_difference_in_changes_between_members_as_percent_of_their_mean_size": 31.3}, "HISS against r²SCAN": {"on_each_member's_sign": {"agree": 7, "disagree": 0}, "on_each_pair's_order": {"agree": 14, "disagree": 4, "too_close_to_tell": 3}, "mean_difference": 0.144, "mean_absolute_difference_as_percent_of_the_mean_size": 62.5, "mean_absolute_difference_in_changes_between_members_as_percent_of_their_mean_size": 60.1}, "HSE06, relaxed against r²SCAN": {"on_each_member's_sign": {"agree": 6, "disagree": 0}, "on_each_pair's_order": {"agree": 13, "disagree": 0, "too_close_to_tell": 2}, "mean_difference": 0.035, "mean_absolute_difference_as_percent_of_the_mean_size": 25.9, "mean_absolute_difference_in_changes_between_members_as_percent_of_their_mean_size": 28.1}}}, {"quantity": "the formation energy at charge 0, in eV", "methods_and_checks": ["Plane-wave PAW DFT in our DFT code, in periodic amorphous cells of about 72 metal atoms that a learned potential quenched and r²SCAN relaxed. r²SCAN found the structures, and the hybrids are single points there. DD-PBE0 has 1/ε∞ of exact exchange, and HISS is a double range-separated hybrid. Each site is an O that was chosen beside its cell's widest void. \"HSE06, relaxed\" is no single point, but has each structure converged again in HSE06. At each charge DFT relaxed starting structures about the site. Where a first round of those gave a form of the wanted sort, with an even number of electrons, a learned potential proposed more. The lowest form of that sort was taken, which needn't be the lowest in the cell. Where hops were searched, it then settled, step by step, into any lower minimum that it reaches with its charge kept, either over less than 0.2 eV or, if that minimum is no hop away, by a way no higher than its lowest hop. The film wasn't annealed about it. The two added O stay bonded: as a molecule at 0, a superoxide at −1 and a peroxide at −2. Unlike other even forms, the molecule was relaxed with spin, as a triplet, and has to keep at least 1.4 of its spin of 2 on its own atoms. Two separate added O may lie lower, and so may the charge −4, as two oxide ions. The first starts lay within about 3.5 Å of the chosen O, and were followed wherever they relaxed to. No dispersion correction was added, which would lower a molecule's energy in the film. Its turning and rattling are treated as harmonic vibrations, which is crude in a wide void. A formation energy has the Fermi level at the same method's conduction edge, counts O from ½O₂ at rest, and has Kumagai and Oba's correction for a charge's images. A level (q/q′) is the Fermi level at which those charges' lowest forms tie. Unless they say otherwise, levels are counted from the same method's conduction edge in the perfect cell, with its atoms at rest, so a positive one is in the band. The valence edge is that cell's highest filled level, and a level under it means that the holes would rather be in the band. Two charges' forms may lie at different places, and what is calculated from both then includes the energy of that move. A site that has no such form, as one that traps nothing, has no value. At 30 sites of ten such defects in three compositions, r²SCAN's search was repeated with up to twice the starts and other random shakes. Of their 55 forms, 51 kept their energy within 0.05 eV. The other four differed by 0.3 to 0.5 eV (20 to 35% of r²SCAN's mean gap), two each way, so a search can miss a lower form. In cells four times as large, relaxed again in r²SCAN at the lower cutoff and with no new search, 55 formation energies moved by 0.13 eV, and 39 levels by 0.12 (root mean squares; both about 9% of that gap). Those of charged added O, of two holes and of two trapped electrons moved by up to 0.5. At the same structures, 16 r²SCAN levels differed in VASP by 0.04 eV, and 47 formation energies by 0.08 (root mean squares; 3 and 6% of that gap). From each method's conduction edge, 27 two-electron levels of added O, and of N, F or Cl in an O's place, lay on average 0.60 eV higher in r²SCAN than in the RPA with G₀W₀'s edge, and 0.42 higher in HSE06 (20 and 14% of G₀W₀'s gap). DD-PBE0's and HISS's differed from the RPA's by 2 and 4% of it (root mean squares). No energy or level of this defect in an amorphous film was compared with a measurement, so those and their trends with composition are unchecked. We found no sound measured energy of a peroxide of In, Ga or Zn. In crystals, the enthalpies of making Li₂O₂, SrO₂ and BaO₂ from their metals' oxides and O₂ were compared with measured ones, at 298 K and with r²SCAN's harmonic modes. HSE06's were too high by 0.29 eV for each added O (a root mean square; 49% of their size), which misses our bar of 0.2 eV, DD-PBE0's by 49%, HISS's by 41% and r²SCAN's by 27%. HSE06's changes between metals were off by 17% of the measured changes, within our bar of 50%. HSE06's gap of amorphous InGaZnO₄ is 21% under measured ones, and DD-PBE0's and HISS's are 8 to 9% over."], "members": [{"member": "cell 1, site 159", "r²SCAN": 0.74, "HSE06": 1.16, "DD-PBE0": 1.15, "HISS": 1.02, "HSE06, relaxed": 1.15}, {"member": "cell 2, site 115", "r²SCAN": 0.89, "HSE06": 1.4, "DD-PBE0": 1.39, "HISS": 1.36, "HSE06, relaxed": 1.39}, {"member": "cell 3, site 151", "r²SCAN": 0.91, "HSE06": 1.43, "DD-PBE0": 1.42, "HISS": 1.39, "HSE06, relaxed": 1.39}, {"member": "cell 4, site 80", "r²SCAN": 1.16, "HSE06": 1.33, "DD-PBE0": 1.33, "HISS": 0.9, "HSE06, relaxed": 1.3}, {"member": "cell 5, site 140", "r²SCAN": 0.85, "HSE06": 1.35, "DD-PBE0": 1.34, "HISS": 1.25, "HSE06, relaxed": 1.34}, {"member": "cell 6, site 127", "r²SCAN": 0.6, "HSE06": 0.97, "DD-PBE0": 0.97, "HISS": 0.84, "HSE06, relaxed": 0.95}, {"member": "cell 7, site 117", "r²SCAN": 0.42, "HSE06": 0.89, "DD-PBE0": 0.88, "HISS": 0.88, "HSE06, relaxed": 0.87}], "agreement": {"margin": 0.05, "all methods": {"on_each_member's_sign": {"agree": 7, "disagree": 0}, "on_each_pair's_order": {"agree": 12, "disagree": 4, "too_close_to_tell": 5}}, "HSE06 against r²SCAN": {"on_each_member's_sign": {"agree": 7, "disagree": 0}, "on_each_pair's_order": {"agree": 16, "disagree": 2, "too_close_to_tell": 3}, "mean_difference": 0.423, "mean_absolute_difference_as_percent_of_the_mean_size": 53.1, "mean_absolute_difference_in_changes_between_members_as_percent_of_their_mean_size": 47.2}, "DD-PBE0 against r²SCAN": {"on_each_member's_sign": {"agree": 7, "disagree": 0}, "on_each_pair's_order": {"agree": 16, "disagree": 2, "too_close_to_tell": 3}, "mean_difference": 0.416, "mean_absolute_difference_as_percent_of_the_mean_size": 52.2, "mean_absolute_difference_in_changes_between_members_as_percent_of_their_mean_size": 45.5}, "HISS against r²SCAN": {"on_each_member's_sign": {"agree": 7, "disagree": 0}, "on_each_pair's_order": {"agree": 13, "disagree": 4, "too_close_to_tell": 4}, "mean_difference": 0.296, "mean_absolute_difference_as_percent_of_the_mean_size": 46.5, "mean_absolute_difference_in_changes_between_members_as_percent_of_their_mean_size": 95.7}, "HSE06, relaxed against r²SCAN": {"on_each_member's_sign": {"agree": 7, "disagree": 0}, "on_each_pair's_order": {"agree": 15, "disagree": 2, "too_close_to_tell": 4}, "mean_difference": 0.403, "mean_absolute_difference_as_percent_of_the_mean_size": 50.6, "mean_absolute_difference_in_changes_between_members_as_percent_of_their_mean_size": 47.8}}}, {"quantity": "the formation energy at charge −1, in eV", "methods_and_checks": ["Plane-wave PAW DFT in our DFT code, in periodic amorphous cells of about 72 metal atoms that a learned potential quenched and r²SCAN relaxed. r²SCAN found the structures, and the hybrids are single points there. DD-PBE0 has 1/ε∞ of exact exchange, and HISS is a double range-separated hybrid. Each site is an O that was chosen beside its cell's widest void. \"HSE06, relaxed\" is no single point, but has each structure converged again in HSE06. At each charge DFT relaxed starting structures about the site. Where a first round of those gave a form of the wanted sort, with an even number of electrons, a learned potential proposed more. The lowest form of that sort was taken, which needn't be the lowest in the cell. Where hops were searched, it then settled, step by step, into any lower minimum that it reaches with its charge kept, either over less than 0.2 eV or, if that minimum is no hop away, by a way no higher than its lowest hop. The film wasn't annealed about it. The two added O stay bonded: as a molecule at 0, a superoxide at −1 and a peroxide at −2. Unlike other even forms, the molecule was relaxed with spin, as a triplet, and has to keep at least 1.4 of its spin of 2 on its own atoms. Two separate added O may lie lower, and so may the charge −4, as two oxide ions. The first starts lay within about 3.5 Å of the chosen O, and were followed wherever they relaxed to. No dispersion correction was added, which would lower a molecule's energy in the film. Its turning and rattling are treated as harmonic vibrations, which is crude in a wide void. A formation energy has the Fermi level at the same method's conduction edge, counts O from ½O₂ at rest, and has Kumagai and Oba's correction for a charge's images. A level (q/q′) is the Fermi level at which those charges' lowest forms tie. Unless they say otherwise, levels are counted from the same method's conduction edge in the perfect cell, with its atoms at rest, so a positive one is in the band. The valence edge is that cell's highest filled level, and a level under it means that the holes would rather be in the band. Two charges' forms may lie at different places, and what is calculated from both then includes the energy of that move. A site that has no such form, as one that traps nothing, has no value. At 30 sites of ten such defects in three compositions, r²SCAN's search was repeated with up to twice the starts and other random shakes. Of their 55 forms, 51 kept their energy within 0.05 eV. The other four differed by 0.3 to 0.5 eV (20 to 35% of r²SCAN's mean gap), two each way, so a search can miss a lower form. In cells four times as large, relaxed again in r²SCAN at the lower cutoff and with no new search, 55 formation energies moved by 0.13 eV, and 39 levels by 0.12 (root mean squares; both about 9% of that gap). Those of charged added O, of two holes and of two trapped electrons moved by up to 0.5. At the same structures, 16 r²SCAN levels differed in VASP by 0.04 eV, and 47 formation energies by 0.08 (root mean squares; 3 and 6% of that gap). From each method's conduction edge, 27 two-electron levels of added O, and of N, F or Cl in an O's place, lay on average 0.60 eV higher in r²SCAN than in the RPA with G₀W₀'s edge, and 0.42 higher in HSE06 (20 and 14% of G₀W₀'s gap). DD-PBE0's and HISS's differed from the RPA's by 2 and 4% of it (root mean squares). No energy or level of this defect in an amorphous film was compared with a measurement, so those and their trends with composition are unchecked. We found no sound measured energy of a peroxide of In, Ga or Zn. In crystals, the enthalpies of making Li₂O₂, SrO₂ and BaO₂ from their metals' oxides and O₂ were compared with measured ones, at 298 K and with r²SCAN's harmonic modes. HSE06's were too high by 0.29 eV for each added O (a root mean square; 49% of their size), which misses our bar of 0.2 eV, DD-PBE0's by 49%, HISS's by 41% and r²SCAN's by 27%. HSE06's changes between metals were off by 17% of the measured changes, within our bar of 50%. HSE06's gap of amorphous InGaZnO₄ is 21% under measured ones, and DD-PBE0's and HISS's are 8 to 9% over."], "members": [{"member": "cell 1, site 159", "r²SCAN": 0.52, "HSE06": 0.78, "DD-PBE0": 0.49, "HISS": 0.08, "HSE06, relaxed": 0.74}, {"member": "cell 2, site 115", "note": "One of its forms is shallow in r²SCAN.", "r²SCAN": 0.99, "HSE06": 1.4, "DD-PBE0": 1.1, "HISS": 0.94, "HSE06, relaxed": 1.31}, {"member": "cell 3, site 151", "r²SCAN": 0.63, "HSE06": 1.0, "DD-PBE0": 0.71, "HISS": 0.47, "HSE06, relaxed": 0.94}, {"member": "cell 4, site 80", "r²SCAN": 0.12, "HSE06": 0.26, "DD-PBE0": -0.02, "HISS": -0.56, "HSE06, relaxed": 0.21}, {"member": "cell 5, site 140", "r²SCAN": 0.38, "HSE06": 0.61, "DD-PBE0": 0.33, "HISS": -0.09, "HSE06, relaxed": 0.6}, {"member": "cell 6, site 127", "r²SCAN": 1.12, "HSE06": 1.41, "DD-PBE0": 1.12, "HISS": 0.76, "HSE06, relaxed": 1.35}, {"member": "cell 7, site 117", "note": "One of its forms is shallow in r²SCAN.", "r²SCAN": 0.3, "HSE06": 0.56, "DD-PBE0": 0.26, "HISS": -0.01, "HSE06, relaxed": 0.51}], "agreement": {"margin": 0.05, "all methods": {"on_each_member's_sign": {"agree": 4, "disagree": 2, "too_close_to_tell": 1}, "on_each_pair's_order": {"agree": 19, "disagree": 2}}, "HSE06 against r²SCAN": {"on_each_member's_sign": {"agree": 7, "disagree": 0}, "on_each_pair's_order": {"agree": 19, "disagree": 0, "too_close_to_tell": 2}, "mean_difference": 0.28, "mean_absolute_difference_as_percent_of_the_mean_size": 48.3, "mean_absolute_difference_in_changes_between_members_as_percent_of_their_mean_size": 24.2}, "DD-PBE0 against r²SCAN": {"on_each_member's_sign": {"agree": 6, "disagree": 0, "too_close_to_tell": 1}, "on_each_pair's_order": {"agree": 20, "disagree": 0, "too_close_to_tell": 1}, "mean_difference": -0.01, "mean_absolute_difference_as_percent_of_the_mean_size": 11.1, "mean_absolute_difference_in_changes_between_members_as_percent_of_their_mean_size": 22.7}, "HISS against r²SCAN": {"on_each_member's_sign": {"agree": 4, "disagree": 2, "too_close_to_tell": 1}, "on_each_pair's_order": {"agree": 19, "disagree": 2}, "mean_difference": -0.353, "mean_absolute_difference_as_percent_of_the_mean_size": 60.8, "mean_absolute_difference_in_changes_between_members_as_percent_of_their_mean_size": 57.0}, "HSE06, relaxed against r²SCAN": {"on_each_member's_sign": {"agree": 7, "disagree": 0}, "on_each_pair's_order": {"agree": 20, "disagree": 0, "too_close_to_tell": 1}, "mean_difference": 0.229, "mean_absolute_difference_as_percent_of_the_mean_size": 39.4, "mean_absolute_difference_in_changes_between_members_as_percent_of_their_mean_size": 19.4}}}, {"quantity": "the formation energy at charge −2, in eV", "methods_and_checks": ["Plane-wave PAW DFT in our DFT code, in periodic amorphous cells of about 72 metal atoms that a learned potential quenched and r²SCAN relaxed. r²SCAN found the structures, and the hybrids are single points there. DD-PBE0 has 1/ε∞ of exact exchange, and HISS is a double range-separated hybrid. Each site is an O that was chosen beside its cell's widest void. \"HSE06, relaxed\" is no single point, but has each structure converged again in HSE06. At each charge DFT relaxed starting structures about the site. Where a first round of those gave a form of the wanted sort, with an even number of electrons, a learned potential proposed more. The lowest form of that sort was taken, which needn't be the lowest in the cell. Where hops were searched, it then settled, step by step, into any lower minimum that it reaches with its charge kept, either over less than 0.2 eV or, if that minimum is no hop away, by a way no higher than its lowest hop. The film wasn't annealed about it. The two added O stay bonded: as a molecule at 0, a superoxide at −1 and a peroxide at −2. Unlike other even forms, the molecule was relaxed with spin, as a triplet, and has to keep at least 1.4 of its spin of 2 on its own atoms. Two separate added O may lie lower, and so may the charge −4, as two oxide ions. The first starts lay within about 3.5 Å of the chosen O, and were followed wherever they relaxed to. No dispersion correction was added, which would lower a molecule's energy in the film. Its turning and rattling are treated as harmonic vibrations, which is crude in a wide void. A formation energy has the Fermi level at the same method's conduction edge, counts O from ½O₂ at rest, and has Kumagai and Oba's correction for a charge's images. A level (q/q′) is the Fermi level at which those charges' lowest forms tie. Unless they say otherwise, levels are counted from the same method's conduction edge in the perfect cell, with its atoms at rest, so a positive one is in the band. The valence edge is that cell's highest filled level, and a level under it means that the holes would rather be in the band. Two charges' forms may lie at different places, and what is calculated from both then includes the energy of that move. A site that has no such form, as one that traps nothing, has no value. At 30 sites of ten such defects in three compositions, r²SCAN's search was repeated with up to twice the starts and other random shakes. Of their 55 forms, 51 kept their energy within 0.05 eV. The other four differed by 0.3 to 0.5 eV (20 to 35% of r²SCAN's mean gap), two each way, so a search can miss a lower form. In cells four times as large, relaxed again in r²SCAN at the lower cutoff and with no new search, 55 formation energies moved by 0.13 eV, and 39 levels by 0.12 (root mean squares; both about 9% of that gap). Those of charged added O, of two holes and of two trapped electrons moved by up to 0.5. At the same structures, 16 r²SCAN levels differed in VASP by 0.04 eV, and 47 formation energies by 0.08 (root mean squares; 3 and 6% of that gap). From each method's conduction edge, 27 two-electron levels of added O, and of N, F or Cl in an O's place, lay on average 0.60 eV higher in r²SCAN than in the RPA with G₀W₀'s edge, and 0.42 higher in HSE06 (20 and 14% of G₀W₀'s gap). DD-PBE0's and HISS's differed from the RPA's by 2 and 4% of it (root mean squares). No energy or level of this defect in an amorphous film was compared with a measurement, so those and their trends with composition are unchecked. We found no sound measured energy of a peroxide of In, Ga or Zn. In crystals, the enthalpies of making Li₂O₂, SrO₂ and BaO₂ from their metals' oxides and O₂ were compared with measured ones, at 298 K and with r²SCAN's harmonic modes. HSE06's were too high by 0.29 eV for each added O (a root mean square; 49% of their size), which misses our bar of 0.2 eV, DD-PBE0's by 49%, HISS's by 41% and r²SCAN's by 27%. HSE06's changes between metals were off by 17% of the measured changes, within our bar of 50%. HSE06's gap of amorphous InGaZnO₄ is 21% under measured ones, and DD-PBE0's and HISS's are 8 to 9% over."], "members": [{"member": "cell 1, site 159", "note": "One of its forms is shallow in r²SCAN.", "r²SCAN": 0.77, "HSE06": 0.9, "DD-PBE0": 0.34, "HISS": -0.25, "HSE06, relaxed": 0.83}, {"member": "cell 2, site 115", "r²SCAN": 0.72, "HSE06": 0.88, "DD-PBE0": 0.31, "HISS": -0.15, "HSE06, relaxed": 0.77}, {"member": "cell 3, site 151", "r²SCAN": 0.45, "HSE06": 1.03, "DD-PBE0": 0.45, "HISS": 0.35, "HSE06, relaxed": 0.91}, {"member": "cell 4, site 80", "note": "One of its forms is shallow in r²SCAN.", "r²SCAN": 0.13, "HSE06": 0.12, "DD-PBE0": -0.44, "HISS": -1.18, "HSE06, relaxed": 0.03}, {"member": "cell 5, site 140", "r²SCAN": 0.2, "HSE06": 0.32, "DD-PBE0": -0.24, "HISS": -0.84, "HSE06, relaxed": 0.26}, {"member": "cell 6, site 127", "note": "One of its forms is shallow in r²SCAN.", "r²SCAN": 1.11, "HSE06": 1.34, "DD-PBE0": 0.77, "HISS": 0.35, "HSE06, relaxed": 1.25}, {"member": "cell 7, site 117", "note": "One of its forms is shallow in r²SCAN.", "r²SCAN": 0.67, "HSE06": 0.83, "DD-PBE0": 0.26, "HISS": -0.19}], "agreement": {"margin": 0.05, "all methods": {"on_each_member's_sign": {"agree": 2, "disagree": 5}, "on_each_pair's_order": {"agree": 14, "disagree": 5, "too_close_to_tell": 2}}, "HSE06 against r²SCAN": {"on_each_member's_sign": {"agree": 7, "disagree": 0}, "on_each_pair's_order": {"agree": 16, "disagree": 3, "too_close_to_tell": 2}, "mean_difference": 0.196, "mean_absolute_difference_as_percent_of_the_mean_size": 34.3, "mean_absolute_difference_in_changes_between_members_as_percent_of_their_mean_size": 46.4}, "DD-PBE0 against r²SCAN": {"on_each_member's_sign": {"agree": 5, "disagree": 2}, "on_each_pair's_order": {"agree": 16, "disagree": 3, "too_close_to_tell": 2}, "mean_difference": -0.371, "mean_absolute_difference_as_percent_of_the_mean_size": 64.2, "mean_absolute_difference_in_changes_between_members_as_percent_of_their_mean_size": 44.4}, "HISS against r²SCAN": {"on_each_member's_sign": {"agree": 2, "disagree": 5}, "on_each_pair's_order": {"agree": 14, "disagree": 4, "too_close_to_tell": 3}, "mean_difference": -0.851, "mean_absolute_difference_as_percent_of_the_mean_size": 147.2, "mean_absolute_difference_in_changes_between_members_as_percent_of_their_mean_size": 100.0}, "HSE06, relaxed against r²SCAN": {"on_each_member's_sign": {"agree": 5, "disagree": 0, "too_close_to_tell": 1}, "on_each_pair's_order": {"agree": 12, "disagree": 2, "too_close_to_tell": 1}, "mean_difference": 0.112, "mean_absolute_difference_as_percent_of_the_mean_size": 25.7, "mean_absolute_difference_in_changes_between_members_as_percent_of_their_mean_size": 44.6}}}, {"quantity": "the barrier of the lowest hop found at charge 0 (O₂ moves to another place), in eV", "methods_and_checks": ["Plane-wave PAW DFT in our DFT code, in periodic amorphous cells of about 72 metal atoms that a learned potential quenched and r²SCAN relaxed. r²SCAN found the structures, and the hybrids are single points there. DD-PBE0 has 1/ε∞ of exact exchange, and HISS is a double range-separated hybrid. Each site is an O that was chosen beside its cell's widest void. \"HSE06, relaxed\" is no single point, but has each structure converged again in HSE06. At each charge DFT relaxed starting structures about the site. Where a first round of those gave a form of the wanted sort, with an even number of electrons, a learned potential proposed more. The lowest form of that sort was taken, which needn't be the lowest in the cell. Where hops were searched, it then settled, step by step, into any lower minimum that it reaches with its charge kept, either over less than 0.2 eV or, if that minimum is no hop away, by a way no higher than its lowest hop. The film wasn't annealed about it. The two added O stay bonded: as a molecule at 0, a superoxide at −1 and a peroxide at −2. Unlike other even forms, the molecule was relaxed with spin, as a triplet, and has to keep at least 1.4 of its spin of 2 on its own atoms. Two separate added O may lie lower, and so may the charge −4, as two oxide ions. The first starts lay within about 3.5 Å of the chosen O, and were followed wherever they relaxed to. No dispersion correction was added, which would lower a molecule's energy in the film. Its turning and rattling are treated as harmonic vibrations, which is crude in a wide void. A hop moves the defect by over 1.5 Å, or changes which anions are bonded to each other. It keeps its charge all the way, and in r²SCAN has a barrier back of at least 0.15 eV. Ways on which the charge leaves for a band weren't aimed at, and don't count. A hop may only cross the void that it's in, and leaving that can take several times as much, so the lowest doesn't show how mobile it is. It starts beside its cell's widest void, so the barriers to leaving that are probably higher than those between narrower places. Only the triplet's moves to other voids were aimed at, and at most sites only to those in which the molecule has at least 1.6 of its spin. That shuts out narrow voids, and any where it shares its spin with the film's O. A way counts if it keeps 1.4 at every minimum, though it may have less at a saddle. Splitting, or bonding to the film's O as a singlet, may be easier. A hop's barrier is r²SCAN's highest saddle over the start, with no zero-point energy or correction for images. Where it has several, those within 0.1 eV of that one were tested too, and some lower ones, as where its prefactor is large. Its rate adds the waiting time over any of them that lengthens the wait by a quarter or more in some method. An untested one may still be the slowest. A rate is along that one way, and counts no time in any minimum but the start. A hop's end may fall further. A single hop may be undone, so these aren't the activation energies of diffusion. A hop is a site's lowest of its sort in r²SCAN, even where the defect would sooner ionise. A site has no value where none of that sort was converged, and may have none where its search suggests a lower one, so those that have one needn't be typical. Nor has it one in a method in which the hop is shallow, with a filled level at its start or a counted saddle over the conduction edge or within 0.3 eV of it. Of a site's hops that end with the same sort of bonds among anions, only the lowest counts, and none does where a lower way was left unjoined. At 14 sites of seven such defects in two compositions, r²SCAN's search was repeated with about twice the starts and paths. Two, of F and Cl in an O's place, found lower starts and hadn't ended. Of the others' 14 lowest barriers, eight stayed within 0.05 eV, and six fell, by 3 to 23%, so a lower hop is often missed. Converged again in cells four times as large, in r²SCAN at the lower cutoff, 13 barriers moved by 0.06 eV (root mean square; 4% of their mean), and one of them by about 20%. Another, which moves 26 atoms, didn't converge there. At the same structures, 94 r²SCAN barriers, none of them O₂'s, differed in VASP by 0.05 eV (root mean square; 4% of their mean), and the oxide ion's by 9%. Against the RPA at the same structures, 131 barriers of F, Cl, N₂ and the oxide ion differed by 8% in r²SCAN, 4% in HSE06, 5% in DD-PBE0 and 14% in HISS (root mean squares, over their mean of 1.3 eV). These defects' prefactors weren't tested, and nor was the harmonic approximation. We know of no measured barrier or rate that is surely this defect's, so these values are unchecked."], "members": [{"member": "cell 2, site 115", "note": "With electrons at the conduction edge, in some method it may sooner change its charge.", "r²SCAN": 2.79, "HSE06": 3.02, "DD-PBE0": 3.02, "HISS": 3.28, "HSE06, relaxed": 2.94}, {"member": "cell 4, site 80", "note": "With electrons at the conduction edge, in some method it may sooner change its charge.", "r²SCAN": 0.29, "HSE06": 0.32, "DD-PBE0": 0.32, "HISS": 0.35, "HSE06, relaxed": 0.33}, {"member": "cell 5, site 140", "note": "With electrons at the conduction edge, in some method it may sooner change its charge.", "r²SCAN": 1.36, "HSE06": 1.31, "DD-PBE0": 1.31, "HISS": 1.32, "HSE06, relaxed": 1.28}, {"member": "cell 7, site 117", "note": "With electrons at the conduction edge, in some method it may sooner change its charge.", "r²SCAN": 1.1, "HSE06": 1.14, "DD-PBE0": 1.14, "HISS": 1.15, "HSE06, relaxed": 1.14}], "agreement": {"margin": 0.05, "all methods": {"on_each_member's_sign": {"agree": 4, "disagree": 0}, "on_each_pair's_order": {"agree": 6, "disagree": 0}}, "HSE06 against r²SCAN": {"on_each_member's_sign": {"agree": 4, "disagree": 0}, "on_each_pair's_order": {"agree": 6, "disagree": 0}, "mean_difference": 0.0625, "mean_absolute_difference_as_percent_of_the_mean_size": 6.3, "mean_absolute_difference_in_changes_between_members_as_percent_of_their_mean_size": 11.0}, "DD-PBE0 against r²SCAN": {"on_each_member's_sign": {"agree": 4, "disagree": 0}, "on_each_pair's_order": {"agree": 6, "disagree": 0}, "mean_difference": 0.0625, "mean_absolute_difference_as_percent_of_the_mean_size": 6.3, "mean_absolute_difference_in_changes_between_members_as_percent_of_their_mean_size": 11.0}, "HISS against r²SCAN": {"on_each_member's_sign": {"agree": 4, "disagree": 0}, "on_each_pair's_order": {"agree": 6, "disagree": 0}, "mean_difference": 0.14, "mean_absolute_difference_as_percent_of_the_mean_size": 11.6, "mean_absolute_difference_in_changes_between_members_as_percent_of_their_mean_size": 20.6}, "HSE06, relaxed against r²SCAN": {"on_each_member's_sign": {"agree": 4, "disagree": 0}, "on_each_pair's_order": {"agree": 6, "disagree": 0}, "mean_difference": 0.0375, "mean_absolute_difference_as_percent_of_the_mean_size": 5.6, "mean_absolute_difference_in_changes_between_members_as_percent_of_their_mean_size": 8.9}}}]}